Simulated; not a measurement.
{"formula": "YPt6Sb", "space_group": "P4/mmm", "property": "plasma frequency and Fermi velocity", "method": {"name": "r²SCAN", "program": "The DFT code and BoltzTraP2 26.3.1", "known_error": "In our tests on 28 metals, its plasma frequencies missed the measured ones by 13% in the median and were mostly too high, most of all in the magnets Fe and FeSn, at 1.7 and 2.6 times the measured."}, "notes": ["BoltzTraP2 interpolated the bands from 369 irreducible k-points. The sums over the Fermi surface are at 300 K, without spin–orbit coupling. The plasma frequency is Drude's, unscreened. All electrons are taken to have one mean free path λ, which isn't calculated. Correlations that make electrons heavier are left out."], "structure": {"cell": {"a": 4.066, "c": 8.167}, "sites": [["Y", "1a", 0, 0, 0], ["Pt", "1c", 0.5, 0.5, 0], ["Pt", "1d", 0.5, 0.5, 0.5], ["Pt", "4i", 0, 0.5, 0.255], ["Sb", "1b", 0, 0, 0.5]], "relaxed_in": "r²SCAN", "starting_structure": "a calculated one from the Alexandria database"}, "values": {"plasma_frequency_eV": 2.75, "rms_fermi_velocity_1e5_m_per_s": 3.58, "resistivity_times_mean_free_path_1e-16_ohm_m2": 28.5, "lowest_plasma_frequency_eV": 2.73, "highest_plasma_frequency_eV": 2.8, "resistivity_times_mean_free_path_along_best_axis_1e-16_ohm_m2": 28.0, "resistivity_times_mean_free_path_along_worst_axis_1e-16_ohm_m2": 29.6}, "ground_state": {"method": "r²SCAN", "program": "dft", "energy_above_hull_meV_per_atom": 67, "magnetic_order": "none"}, "notes_on_the_results": {"notes": ["The plasma frequency is 2.73 eV in the ab plane and 2.80 along c, with a root mean square of 2.75. On their own k-mesh, these sums have 0.38 states per eV and atom at the Fermi level.", "The resistivity times λ is 28.0 × 10⁻¹⁶ Ω m² in the ab plane and 29.6 along c, with a harmonic mean of 28.5."]}, "run_times": {"this_property": ["r²SCAN single point with band energies, 2 runs (8 atoms, 384 k-points): 17 s (bands at 65 k-points) and 19 s (bands at 160 k-points) on 4 vCPUs (AMD EPYC).", "r²SCAN single point with band energies, 3 runs (8 atoms, 384 k-points): from 10 s (bands at 369 k-points) to 17 s (bands at 320 k-points) on 16 vCPUs (AMD EPYC), summing to 39 s.", "BoltzTraP2, band interpolation and Boltzmann transport, 3 runs (8 atoms, 8 bands): from 3 s (65 irreducible k-points) to 5 s (369 irreducible k-points) on 4 vCPUs (Intel Xeon), summing to 12 s.", "Together these used 14 vCPU-minutes."]}}